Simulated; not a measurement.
{"formula": "Tl2Pt2O7", "space_group": "Fd-3m", "property": "spin–orbit splittings at the band edges", "method": {"name": "r²SCAN with spin–orbit coupling", "program": "dft", "known_error": "In our tests on 11 semiconductors with no atom heavier than tellurium, r²SCAN's split-off energies were typically 5% under the measured ones (in Carrier and Wei, arXiv:cond-mat/0403409), while its gaps are usually too narrow, and its spin splittings have had only one test against measurement (Sakano et al., arXiv:1205.3005)."}, "notes": ["The bands, and so the gap, were made self-consistent with spin–orbit coupling, with no atom moved.", "The crystal has an inversion, which with time reversal keeps every level twofold, so no band's spins are split.", "The remaining notes are on the crystal's structure and ground state.", "With spin–orbit coupling a gap in r²SCAN is usually too narrow, so it needn't be nearer the real one than the gap without."], "caution": "Some of these results are doubtful; see the notes after them.", "structure": {"origin_choice": 2, "cell": {"a": 10.188}, "sites": [["Tl", "16c", 0, 0, 0], ["Pt", "16d", 0.5, 0.5, 0.5], ["O", "8a", 0.125, 0.125, 0.125], ["O", "48f", 0.4153, 0.125, 0.125]], "relaxed_in": "r²SCAN", "starting_structure": "a calculated one from the Materials Project"}, "values": {"r²SCAN_gap_without_the_coupling_eV": 1.06, "r²SCAN_gap_with_the_coupling_eV": 0.85, "valence_top_at": "Γ", "conduction_bottom_at": "Γ", "valence_spin_splitting_meV": 0, "valence_spin_splitting_coefficient_α_eV_Å": 0, "conduction_spin_splitting_meV": 0, "conduction_spin_splitting_coefficient_α_eV_Å": 0}, "ground_state": {"method": "r²SCAN", "program": "dft", "energy_above_hull_meV_per_atom": 0, "magnetic_order": "none"}, "notes_on_the_results": {"notes": ["Without the coupling, the valence edge at Γ is a threefold level. With it, the second pair of levels there lies 309 meV lower than the first, and the third 309 meV lower. The closest fit to one threefold level has a split-off energy of 309 meV, with the reverse of the coupling's sign in p orbitals. That doesn't count as a value, since without the coupling another level lies only 286 meV beyond it, and may be among those pairs.", "Without the coupling, the conduction edge isn't a threefold level that lies clear of the other bands, so it gets no split-off energy.", "The remaining notes are on the crystal's structure and ground state.", "In our tests on compounds of Rh, Ir, Pd, Pt or Au with oxygen or a halogen, so narrow a gap in r²SCAN was typically 45 to 65% narrower than HSE06's, which may itself be too wide."]}, "run_times": {"this_property": ["r²SCAN+SOC single point with band energies (22 atoms, 4×4×4 k-mesh, with a search for the band edges over many further k-points): 13 s on 16 vCPUs (AMD EPYC)."]}}